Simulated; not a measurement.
{"formula": "IrAl4Ge", "space_group": "I4_1/amd", "property": "surface energy and work function", "of": {"face": "(0 0 1)", "termination": "half a plane of IrGe, with 4 Al at 1.48 Å beneath it as cut"}, "method": {"name": "r²SCAN on a slab", "program": "dft", "known_error": "In our r²SCAN tests, work functions were 0.2 eV too low on average and up to 0.7 (37 faces of 16 crystals), and five elements' mean surface energies within 21% of measurement; compounds' are untested."}, "notes": ["The surface stress is rough: in our test on one face of a metal, it went from 0.8 to 1.9 N/m with the mesh and the thickness.", "The cut leaves half of one plane on each side, and a face that ends in a whole plane can have very different values.", "The cut breaks 11.2 Al–Al (2.96 Å), 11.2 Al–Ge (2.66 Å) and 11.2 Ir–Al (2.50 Å) bonds per nm², for the two new faces together.", "The slab is bare and stoichiometric. A learned potential (PET-OMat) chose its cut and starting positions, from which r²SCAN relaxed it. A reconstruction may have been missed, and no other thickness was tried.", "The values leave out spin–orbit coupling."], "structure": {"origin_choice": 2, "cell": {"a": 5.985, "c": 11.818}, "sites": [["Ir", "4a", 0, 0.75, 0.125], ["Al", "16f", 0.227, 0, 0], ["Ge", "4b", 0, 0.25, 0.375]], "relaxed_in": "r²SCAN", "starting_structure": "a calculated one from the Alexandria database", "slab": {"atoms": 48, "thickness_A": 11.8, "surface_cell": {"a": 8.46, "b": 8.46, "gamma": 90.0}}}, "values": {"surface_energy_J_per_m2": 1.74, "work_function_eV": 4.28, "tensile_surface_stress_averaged_over_directions_N_per_m": 0.2, "outer_atoms_move_out_from_slab_middle_A": {"Ge": 0.22, "Ir": -0.17}}, "ground_state": {"method": "r²SCAN", "program": "dft", "energy_above_hull_meV_per_atom": 0, "magnetic_order": "none"}, "notes_on_the_results": {"notes": ["Another cut of this face gives 1.87 J/m², as the mean of its two sides.", "Another cut of this face gives 1.77 J/m²."]}, "run_times": {"this_property": ["The learned potential PET-OMat, first guess at the structure, which DFT may not use (12 atoms): 7 s on 4 vCPUs (Intel Xeon).", "The learned potential PET-OMat, screening and relaxations of candidate slabs, 3 runs (at most 112 atoms): from 55 s (1 face) to 4.5 min (12 faces) on 16 vCPUs (AMD EPYC), summing to 6.9 min.", "r²SCAN relaxation in a fixed cell, 6 runs (cell with vacuum): from 16 s (24 atoms, 49 k-points, 4 steps) to 57 s (48 atoms, 20 k-points, 7 steps) on 16 vCPUs (AMD EPYC), summing to 3.3 min.", "r²SCAN single point, 11 runs: from 17 s (12 atoms, 1,100 k-points) to 60 s (24 atoms, 520 k-points) on 16 vCPUs, summing to 6.0 min.", "Together these used 4.3 vCPU-hours.", "These runs were for 6 cuts of its faces together."]}}